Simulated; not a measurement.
{"material": "amorphous Ti₀.₉Hf₀.₁O₁.₂₂N₀.₅₂ on GaN", "family": "amorphous insulators on GaN and silicon carbide", "design": {"channel": "GaN", "host": "Ti", "guest": "Hf", "share": 0.1, "nitrogen": 0.3}, "what": "one periodic stack of amorphous Ti₀.₉Hf₀.₁O₁.₂₂N₀.₅₂ and GaN(0001), with two interfaces", "formula": "Ga120Hf4Ti37H18N144O55", "method": "Quenched from the melt with the learned potential PET-MAD, and partly relaxed in r²SCAN with the channel's inner planes held. The barriers use this stack's line-up, HSE06 edges for the channel, and dielectric-dependent PBE0 edges for the vibrating glass. The channel is two mirrored halves, whose backs are capped with hydrogen and face each other across a gap.", "check_against_measurements": {"summary": "Barriers for holes were compared with 18 photoemission values from three groups, mostly of simple oxides on GaN. A change of insulator within one group's values was 0.63 eV off, against 1.03 eV for predicting no change, but among the metal oxides alone it was hardly better than predicting no change. Barriers for electrons failed the same check (1.6 eV off, no better than no change), and oxynitrides, the interface's own dipole and the other properties are unchecked.", "properties": {"barrier for holes": {"bar": "missed, with an error in a change of 0.63 eV, where 0.5 was allowed and predicting no change gives 1.03", "least_change_taken_as_resolved": "0.65 eV"}}, "failed": {"barrier for electrons": "an error in a change of 1.63 eV, against a bar of 0.50 and 1.60 for predicting no change"}}, "known_limit": "Against 12 measured cases on GaN and SiC, ten of this method's conduction edges were within about 0.8 eV, as often high as low. MgO's was about 3 eV too low, and that of an oxide of Al and Ti 1.5 eV too high. So a change in the barrier for electrons between insulators was no better than predicting none.", "caveats": ["By our own rule, a cell is partly crystallised if its cations' strongest Bragg peak is over half a perfect crystal's. Glassy ones have 0.15 to 0.4 of it, and some lie between.", "The hybrid's gaps of these glasses can miss those of real films by about 2 eV either way. Silica's is 9.9 eV against a measured 8.9 (Afanas'ev and Stesmans, 2000), and MgO's barriers on GaN are 2.3 eV for holes and 0.1 for electrons, against a measured 1.2 and 2.8 (Supardan and colleagues, 2019)."], "against_photoemission": "This very pair wasn't compared. In the check's TiO₂ on GaN, the insulator's conduction edge over the channel's valence edge is 0.53 eV above one group's measured value, and the barrier for holes is 0.34 eV above one group's measured value. Nitrogen moves the valence edge, and this design may miss by another amount.", "quench_ps": 13.8, "partly_crystallised": false, "strongest_bragg_peak_of_the_cations": 0.287, "barriers_ev": {"electrons": 0.109, "holes": -0.045}, "r2scan_gap_at_one_k_point_ev": 2.008, "largest_force_left_ev_angstrom": 0.111, "structure_from_learned_potential": {"lattice_angstrom": [[9.567, 5.524, 0.0], [-9.567, 5.524, 0.0], [0.0, 0.0, 46.343]], "sites_fractional": [["Ga", 0.0023, 0.5034, 0.6061], ["Ga", 0.1611, 0.8316, 0.6049], ["Ga", 0.9968, 0.9977, 0.6044], ["Ga", 0.1651, 0.3296, 0.6046], ["Ga", 0.3273, 0.6668, 0.6062], ["Ga", 0.3322, 0.1634, 0.6059], ["Ga", 0.495, 0.5043, 0.604], ["Ga", 0.664, 0.8352, 0.6051], ["Ga", 0.4997, 0.999, 0.6055], ["Ga", 0.6632, 0.3379, 0.6068], ["Ga", 0.8251, 0.6651, 0.6041], ["Ga", 0.8324, 0.1668, 0.6065], ["N", 0.1645, 0.668, 0.5908], ["N", 0.3314, 0.9961, 0.5918], ["N", 0.1666, 0.1624, 0.5912], ["N", 0.3268, 0.4991, 0.5913], ["N", 0.4963, 0.8326, 0.5915], ["N", 0.4965, 0.3356, 0.592], ["N", 0.6621, 0.6686, 0.5902], ["N", 0.8312, 0.0017, 0.591], ["N", 0.6668, 0.1712, 0.5928], ["N", 0.8314, 0.4988, 0.5922], ["N", 0.994, 0.8312, 0.5907], ["N", 0.9981, 0.3341, 0.5925], ["Ga", 0.1667, 0.6668, 0.5493], ["Ga", 0.3331, 0.9991, 0.5496], ["Ga", 0.1671, 0.1658, 0.5493], ["Ga", 0.3325, 0.5002, 0.5493], ["Ga", 0.4994, 0.8331, 0.5496], ["Ga", 0.4997, 0.3336, 0.5497], ["Ga", 0.6663, 0.6673, 0.5488], ["Ga", 0.833, 0.0004, 0.5493], ["Ga", 0.6671, 0.1677, 0.5501], ["Ga", 0.8333, 0.4994, 0.5498], ["Ga", 0.9994, 0.8332, 0.5491], ["Ga", 0.9995, 0.3334, 0.5499], ["N", 0.0, 0.5, 0.5356], ["N", 0.1667, 0.8333, 0.5356], ["N", 0.0, 0.0, 0.5356], ["N", 0.1667, 0.3333, 0.5356], ["N", 0.3333, 0.6667, 0.5356], ["N", 0.3333, 0.1667, 0.5356], ["N", 0.5, 0.5, 0.5356], ["N", 0.6667, 0.8333, 0.5356], ["N", 0.5, 0.0, 0.5356], ["N", 0.6667, 0.3333, 0.5356], ["N", 0.8333, 0.6667, 0.5356], ["N", 0.8333, 0.1667, 0.5356], ["Ga", 0.0, 0.5, 0.4933], ["Ga", 0.1667, 0.8333, 0.4933], ["Ga", 0.0, 0.0, 0.4933], ["Ga", 0.1667, 0.3333, 0.4933], ["Ga", 0.3333, 0.6667, 0.4933], ["Ga", 0.3333, 0.1667, 0.4933], ["Ga", 0.5, 0.5, 0.4933], ["Ga", 0.6667, 0.8333, 0.4933], ["Ga", 0.5, 0.0, 0.4933], ["Ga", 0.6667, 0.3333, 0.4933], ["Ga", 0.8333, 0.6667, 0.4933], ["Ga", 0.8333, 0.1667, 0.4933], ["N", 0.1667, 0.6667, 0.4795], ["N", 0.3333, 1.0, 0.4795], ["N", 0.1667, 0.1667, 0.4795], ["N", 0.3333, 0.5, 0.4795], ["N", 0.5, 0.8333, 0.4795], ["N", 0.5, 0.3333, 0.4795], ["N", 0.6667, 0.6667, 0.4795], ["N", 0.8333, 1.0, 0.4795], ["N", 0.6667, 0.1667, 0.4795], ["N", 0.8333, 0.5, 0.4795], ["N", 0.0, 0.8333, 0.4795], ["N", 1.0, 0.3333, 0.4795], ["Ga", 0.1667, 0.6667, 0.4373], ["Ga", 0.3333, 1.0, 0.4373], ["Ga", 0.1667, 0.1667, 0.4373], ["Ga", 0.3333, 0.5, 0.4373], ["Ga", 0.5, 0.8333, 0.4373], ["Ga", 0.5, 0.3333, 0.4373], ["Ga", 0.6667, 0.6667, 0.4373], ["Ga", 0.8333, 1.0, 0.4373], ["Ga", 0.6667, 0.1667, 0.4373], ["Ga", 0.8333, 0.5, 0.4373], ["Ga", 0.0, 0.8333, 0.4373], ["Ga", 1.0, 0.3333, 0.4373], ["N", 0.0, 0.5, 0.4235], ["N", 0.1667, 0.8333, 0.4235], ["N", 0.0, 0.0, 0.4235], ["N", 0.1667, 0.3333, 0.4235], ["N", 0.3333, 0.6667, 0.4235], ["N", 0.3333, 0.1667, 0.4235], ["N", 0.5, 0.5, 0.4235], ["N", 0.6667, 0.8333, 0.4235], ["N", 0.5, 0.0, 0.4235], ["N", 0.6667, 0.3333, 0.4235], ["N", 0.8333, 0.6667, 0.4235], ["N", 0.8333, 0.1667, 0.4235], ["Ga", 0.0, 0.5, 0.3813], ["Ga", 0.1667, 0.8333, 0.3813], ["Ga", 0.0, 0.0, 0.3813], ["Ga", 0.1667, 0.3333, 0.3813], ["Ga", 0.3333, 0.6667, 0.3813], ["Ga", 0.3333, 0.1667, 0.3813], ["Ga", 0.5, 0.5, 0.3813], ["Ga", 0.6667, 0.8333, 0.3813], ["Ga", 0.5, 0.0, 0.3813], ["Ga", 0.6667, 0.3333, 0.3813], ["Ga", 0.8333, 0.6667, 0.3813], ["Ga", 0.8333, 0.1667, 0.3813], ["N", 0.1667, 0.6667, 0.3674], ["N", 0.3333, 1.0, 0.3674], ["N", 0.1667, 0.1667, 0.3674], ["N", 0.3333, 0.5, 0.3674], ["N", 0.5, 0.8333, 0.3674], ["N", 0.5, 0.3333, 0.3674], ["N", 0.6667, 0.6667, 0.3674], ["N", 0.8333, 1.0, 0.3674], ["N", 0.6667, 0.1667, 0.3674], ["N", 0.8333, 0.5, 0.3674], ["N", 0.0, 0.8333, 0.3674], ["N", 1.0, 0.3333, 0.3674], ["H", 0.3333, 1.0, 0.3454], ["H", 0.1667, 0.1667, 0.3454], ["H", 0.3333, 0.5, 0.3454], ["H", 0.5, 0.8333, 0.3454], ["H", 0.6667, 0.6667, 0.3454], ["H", 0.6667, 0.1667, 0.3454], ["H", 0.8333, 0.5, 0.3454], ["H", 0.0, 0.8333, 0.3454], ["H", 1.0, 0.3333, 0.3454], ["Ga", 0.0031, 0.505, 0.9982], ["Ga", 0.1679, 0.8396, 0.0022], ["Ga", 0.9961, 0.9998, 0.0022], ["Ga", 0.1624, 0.3355, 0.9982], ["Ga", 0.3326, 0.6686, 0.0015], ["Ga", 0.3361, 0.1696, 0.0035], ["Ga", 0.4944, 0.4966, 0.9989], ["Ga", 0.6614, 0.8293, 0.0021], ["Ga", 0.5018, 0.0078, 0.0004], ["Ga", 0.6718, 0.3435, 0.997], ["Ga", 0.8373, 0.6704, 0.0021], ["Ga", 0.8316, 0.1698, 0.9968], ["N", 0.1668, 0.6705, 0.0136], ["N", 0.3344, 0.0029, 0.0157], ["N", 0.1652, 0.1707, 0.0136], ["N", 0.3289, 0.4988, 0.0135], ["N", 0.4985, 0.8371, 0.0139], ["N", 0.504, 0.3371, 0.0139], ["N", 0.6642, 0.6633, 0.0137], ["N", 0.8279, 0.001, 0.0136], ["N", 0.6709, 0.176, 0.0125], ["N", 0.8376, 0.5031, 0.0141], ["N", 0.0012, 0.8382, 0.016], ["N", 0.9982, 0.3352, 0.0126], ["Ga", 0.1659, 0.6665, 0.056], ["Ga", 0.3338, 0.0002, 0.057], ["Ga", 0.1663, 0.1679, 0.0562], ["Ga", 0.3325, 0.4989, 0.0558], ["Ga", 0.4997, 0.8343, 0.0563], ["Ga", 0.5023, 0.3348, 0.0559], ["Ga", 0.6662, 0.6655, 0.0561], ["Ga", 0.8326, 0.001, 0.056], ["Ga", 0.6683, 0.169, 0.055], ["Ga", 0.8338, 0.4993, 0.0558], ["Ga", 0.0002, 0.8337, 0.0572], ["Ga", 0.9995, 0.3335, 0.0551], ["N", 0.0, 0.5, 0.0699], ["N", 0.1667, 0.8333, 0.0699], ["N", 0.0, 0.0, 0.0699], ["N", 0.1667, 0.3333, 0.0699], ["N", 0.3333, 0.6667, 0.0699], ["N", 0.3333, 0.1667, 0.0699], ["N", 0.5, 0.5, 0.0699], ["N", 0.6667, 0.8333, 0.0699], ["N", 0.5, 0.0, 0.0699], ["N", 0.6667, 0.3333, 0.0699], ["N", 0.8333, 0.6667, 0.0699], ["N", 0.8333, 0.1667, 0.0699], ["Ga", 0.0, 0.5, 0.1121], ["Ga", 0.1667, 0.8333, 0.1121], ["Ga", 0.0, 0.0, 0.1121], ["Ga", 0.1667, 0.3333, 0.1121], ["Ga", 0.3333, 0.6667, 0.1121], ["Ga", 0.3333, 0.1667, 0.1121], ["Ga", 0.5, 0.5, 0.1121], ["Ga", 0.6667, 0.8333, 0.1121], ["Ga", 0.5, 0.0, 0.1121], ["Ga", 0.6667, 0.3333, 0.1121], ["Ga", 0.8333, 0.6667, 0.1121], ["Ga", 0.8333, 0.1667, 0.1121], ["N", 0.1667, 0.6667, 0.1259], ["N", 0.3333, 1.0, 0.1259], ["N", 0.1667, 0.1667, 0.1259], ["N", 0.3333, 0.5, 0.1259], ["N", 0.5, 0.8333, 0.1259], ["N", 0.5, 0.3333, 0.1259], ["N", 0.6667, 0.6667, 0.1259], ["N", 0.8333, 1.0, 0.1259], ["N", 0.6667, 0.1667, 0.1259], ["N", 0.8333, 0.5, 0.1259], ["N", 0.0, 0.8333, 0.1259], ["N", 1.0, 0.3333, 0.1259], ["Ga", 0.1667, 0.6667, 0.1681], ["Ga", 0.3333, 1.0, 0.1681], ["Ga", 0.1667, 0.1667, 0.1681], ["Ga", 0.3333, 0.5, 0.1681], ["Ga", 0.5, 0.8333, 0.1681], ["Ga", 0.5, 0.3333, 0.1681], ["Ga", 0.6667, 0.6667, 0.1681], ["Ga", 0.8333, 1.0, 0.1681], ["Ga", 0.6667, 0.1667, 0.1681], ["Ga", 0.8333, 0.5, 0.1681], ["Ga", 0.0, 0.8333, 0.1681], ["Ga", 1.0, 0.3333, 0.1681], ["N", 0.0, 0.5, 0.1819], ["N", 0.1667, 0.8333, 0.1819], ["N", 0.0, 0.0, 0.1819], ["N", 0.1667, 0.3333, 0.1819], ["N", 0.3333, 0.6667, 0.1819], ["N", 0.3333, 0.1667, 0.1819], ["N", 0.5, 0.5, 0.1819], ["N", 0.6667, 0.8333, 0.1819], ["N", 0.5, 0.0, 0.1819], ["N", 0.6667, 0.3333, 0.1819], ["N", 0.8333, 0.6667, 0.1819], ["N", 0.8333, 0.1667, 0.1819], ["Ga", 0.0, 0.5, 0.2242], ["Ga", 0.1667, 0.8333, 0.2242], ["Ga", 0.0, 0.0, 0.2242], ["Ga", 0.1667, 0.3333, 0.2242], ["Ga", 0.3333, 0.6667, 0.2242], ["Ga", 0.3333, 0.1667, 0.2242], ["Ga", 0.5, 0.5, 0.2242], ["Ga", 0.6667, 0.8333, 0.2242], ["Ga", 0.5, 0.0, 0.2242], ["Ga", 0.6667, 0.3333, 0.2242], ["Ga", 0.8333, 0.6667, 0.2242], ["Ga", 0.8333, 0.1667, 0.2242], ["N", 0.1667, 0.6667, 0.238], ["N", 0.3333, 1.0, 0.238], ["N", 0.1667, 0.1667, 0.238], ["N", 0.3333, 0.5, 0.238], ["N", 0.5, 0.8333, 0.238], ["N", 0.5, 0.3333, 0.238], ["N", 0.6667, 0.6667, 0.238], ["N", 0.8333, 1.0, 0.238], ["N", 0.6667, 0.1667, 0.238], ["N", 0.8333, 0.5, 0.238], ["N", 0.0, 0.8333, 0.238], ["N", 1.0, 0.3333, 0.238], ["H", 0.3333, 1.0, 0.26], ["H", 0.1667, 0.1667, 0.26], ["H", 0.3333, 0.5, 0.26], ["H", 0.5, 0.8333, 0.26], ["H", 0.6667, 0.6667, 0.26], ["H", 0.6667, 0.1667, 0.26], ["H", 0.8333, 0.5, 0.26], ["H", 0.0, 0.8333, 0.26], ["H", 1.0, 0.3333, 0.26], ["N", 0.7995, 0.6504, 0.6452], ["Ti", 0.1792, 0.5819, 0.6766], ["O", 0.328, 0.1752, 0.963], ["N", 0.8111, 0.8488, 0.7466], ["O", 0.166, 0.4692, 0.9083], ["O", 0.5241, 0.2668, 0.7523], ["Ti", 0.6769, 0.0123, 0.6709], ["N", 0.6323, 0.5939, 0.9155], ["N", 0.6872, 0.47, 0.7066], ["N", 0.7875, 0.9312, 0.9065], ["Ti", 0.3759, 0.8529, 0.8817], ["N", 0.1634, 0.0332, 0.9196], ["Ti", 0.9857, 0.6408, 0.88], ["O", 0.3954, 0.695, 0.7511], ["N", 0.6567, 0.6447, 0.8535], ["Ti", 0.2305, 0.5376, 0.8687], ["Ti", 0.4836, 0.6871, 0.6666], ["O", 0.1439, 0.2799, 0.6429], ["Ti", 0.0385, 0.8655, 0.9401], ["Ti", 0.0809, 0.7712, 0.7202], ["Ti", 0.5188, 0.6866, 0.8406], ["O", 0.424, 0.3893, 0.69], ["O", 0.9281, 0.2453, 0.8029], ["N", 0.322, 0.6594, 0.6467], ["O", 0.1622, 0.7664, 0.7551], ["O", 0.9757, 0.9897, 0.6446], ["N", 0.6613, 0.8417, 0.6461], ["N", 0.5863, 0.5638, 0.7498], ["O", 0.0213, 0.1316, 0.7562], ["Ti", 0.792, 0.6238, 0.8349], ["O", 0.1324, 0.3067, 0.9561], ["O", 0.7764, 0.3012, 0.7375], ["O", 0.3614, 0.1419, 0.6442], ["N", 0.904, 0.4588, 0.9034], ["O", 0.4185, 0.3979, 0.7989], ["O", 0.1442, 0.1507, 0.8228], ["Ti", 0.2519, 0.6517, 0.9286], ["Ti", 0.031, 0.9379, 0.827], ["Ti", 0.8685, 0.3468, 0.8709], ["O", 0.3443, 0.5832, 0.6967], ["O", 0.3399, 0.6595, 0.9613], ["O", 0.2099, 0.4593, 0.7928], ["Ti", 0.5845, 0.1677, 0.7292], ["O", 0.18, 0.8754, 0.9626], ["Ti", 0.0523, 0.4314, 0.8093], ["N", 0.8361, 0.1555, 0.9553], ["O", 0.444, 0.2714, 0.8494], ["O", 0.3156, 0.3826, 0.739], ["Ti", 0.5035, 0.1819, 0.8733], ["Ti", 0.9706, 0.6735, 0.6609], ["O", 0.0203, 0.5359, 0.6457], ["Ti", 0.7497, 0.7923, 0.7833], ["Ti", 0.8726, 0.545, 0.9404], ["Ti", 0.0053, 0.1394, 0.7945], ["O", 0.4948, 0.9847, 0.7398], ["O", 0.3589, 0.9937, 0.8676], ["Ti", 0.0127, 0.7025, 0.7786], ["Hf", 0.3662, 0.0438, 0.9346], ["O", 0.4989, 0.537, 0.6437], ["N", 0.0125, 0.5097, 0.9564], ["Ti", 0.844, 0.4699, 0.7211], ["Ti", 0.0067, 0.1517, 0.6643], ["O", 0.8936, 0.6992, 0.9638], ["Ti", 0.7397, 0.6664, 0.726], ["Ti", 0.7107, 0.0229, 0.8819], ["Ti", 0.8107, 0.9812, 0.9456], ["Ti", 0.524, 0.6501, 0.9377], ["Ti", 0.1645, 0.1534, 0.9464], ["N", 0.356, 0.4916, 0.8508], ["O", 0.8184, 0.6757, 0.7959], ["O", 0.4912, 0.04, 0.9626], ["O", 0.1082, 0.1727, 0.6989], ["N", 0.6536, 0.6785, 0.6892], ["O", 0.8391, 0.5044, 0.853], ["O", 0.1048, 0.4007, 0.6884], ["N", 0.4673, 0.4859, 0.9581], ["O", 0.463, 0.1802, 0.7018], ["O", 0.5328, 0.8524, 0.6929], ["Hf", 0.7792, 0.7537, 0.8897], ["O", 0.8414, 0.1499, 0.6473], ["O", 0.0962, 0.9445, 0.7302], ["O", 0.9984, 0.5551, 0.7973], ["O", 0.6532, 0.8145, 0.9611], ["O", 0.4082, 0.6797, 0.9082], ["O", 0.9427, 0.7814, 0.6912], ["O", 0.5542, 0.704, 0.8008], ["O", 0.6474, 0.8889, 0.8551], ["O", 0.3722, 0.7297, 0.8527], ["O", 0.8894, 0.213, 0.8924], ["O", 0.6351, 0.3454, 0.6478], ["Ti", 0.9807, 0.0116, 0.726], ["O", 0.8435, 0.9909, 0.6909], ["Ti", 0.5571, 0.4102, 0.9339], ["Ti", 0.5025, 0.3849, 0.7291], ["N", 0.8899, 0.9514, 0.806], ["O", 0.5388, 0.0274, 0.6454], ["O", 0.549, 0.9823, 0.8992], ["O", 0.6616, 0.1397, 0.6921], ["N", 0.6964, 0.4099, 0.957], ["Ti", 0.6214, 0.5126, 0.6689], ["Hf", 0.4021, 0.5383, 0.7711], ["Hf", 0.9815, 0.3363, 0.9312], ["O", 0.0, 0.5823, 0.6961], ["O", 0.2417, 0.7632, 0.7017], ["O", 0.1163, 0.8124, 0.6437], ["N", 0.9369, 0.7181, 0.9105], ["N", 0.9378, 0.78, 0.855], ["N", 0.9033, 0.639, 0.7427], ["Ti", 0.4051, 0.8111, 0.7235], ["O", 0.3028, 0.8406, 0.9203], ["N", 0.4862, 0.2326, 0.9103], ["Ti", 0.2571, 0.3755, 0.7015], ["O", 0.683, 0.2022, 0.8633], ["Ti", 0.8036, 0.8224, 0.6668], ["Ti", 0.5087, 0.169, 0.6644], ["Ti", 0.3345, 0.3284, 0.8311], ["N", 0.0556, 0.4352, 0.8502], ["N", 0.9889, 0.9952, 0.9604], ["O", 0.1699, 0.6857, 0.8824], ["O", 0.0969, 0.8684, 0.8023]]}, "structure_after_r2scan": {"lattice_angstrom": [[9.567, 5.524, 0.0], [-9.567, 5.524, 0.0], [0.0, 0.0, 46.343]], "sites_fractional": [["Ga", 0.0043, 0.5023, 0.6062], ["Ga", 0.1632, 0.8307, 0.6049], ["Ga", 0.9991, 0.9964, 0.6041], ["Ga", 0.167, 0.3283, 0.6048], ["Ga", 0.3297, 0.6653, 0.6064], ["Ga", 0.335, 0.1627, 0.6061], ["Ga", 0.4974, 0.5028, 0.6039], ["Ga", 0.6668, 0.8338, 0.6053], ["Ga", 0.5015, 0.9978, 0.6051], ["Ga", 0.6655, 0.336, 0.6065], ["Ga", 0.8278, 0.6639, 0.6042], ["Ga", 0.8351, 0.1654, 0.6067], ["N", 0.1669, 0.6671, 0.5909], ["N", 0.3335, 0.9955, 0.5918], ["N", 0.169, 0.1615, 0.5914], ["N", 0.329, 0.4977, 0.5913], ["N", 0.4988, 0.8314, 0.5916], ["N", 0.4987, 0.3343, 0.592], ["N", 0.6646, 0.6674, 0.5903], ["N", 0.8336, 0.0009, 0.5911], ["N", 0.6691, 0.1696, 0.5928], ["N", 0.8337, 0.4976, 0.5921], ["N", 0.9965, 0.8302, 0.5907], ["N", 0.0, 0.3328, 0.5927], ["Ga", 0.167, 0.6668, 0.5494], ["Ga", 0.3332, 0.9991, 0.5496], ["Ga", 0.1674, 0.1659, 0.5494], ["Ga", 0.3326, 0.5, 0.5494], ["Ga", 0.4996, 0.8328, 0.5496], ["Ga", 0.4998, 0.3334, 0.5497], ["Ga", 0.6667, 0.6673, 0.5489], ["Ga", 0.8331, 0.0002, 0.5494], ["Ga", 0.6676, 0.1676, 0.5501], ["Ga", 0.8335, 0.4994, 0.5498], ["Ga", 0.9996, 0.833, 0.5491], ["Ga", 0.9997, 0.3334, 0.55], ["N", 0.0, 0.5, 0.5356], ["N", 0.1667, 0.8333, 0.5356], ["N", 0.0, 0.0, 0.5356], ["N", 0.1667, 0.3333, 0.5356], ["N", 0.3333, 0.6667, 0.5356], ["N", 0.3333, 0.1667, 0.5356], ["N", 0.5, 0.5, 0.5356], ["N", 0.6667, 0.8333, 0.5356], ["N", 0.5, 0.0, 0.5356], ["N", 0.6667, 0.3333, 0.5356], ["N", 0.8333, 0.6667, 0.5356], ["N", 0.8333, 0.1667, 0.5356], ["Ga", 0.0, 0.5, 0.4933], ["Ga", 0.1667, 0.8333, 0.4933], ["Ga", 0.0, 0.0, 0.4933], ["Ga", 0.1667, 0.3333, 0.4933], ["Ga", 0.3333, 0.6667, 0.4933], ["Ga", 0.3333, 0.1667, 0.4933], ["Ga", 0.5, 0.5, 0.4933], ["Ga", 0.6667, 0.8333, 0.4933], ["Ga", 0.5, 0.0, 0.4933], ["Ga", 0.6667, 0.3333, 0.4933], ["Ga", 0.8333, 0.6667, 0.4933], ["Ga", 0.8333, 0.1667, 0.4933], ["N", 0.1667, 0.6667, 0.4795], ["N", 0.3333, 1.0, 0.4795], ["N", 0.1667, 0.1667, 0.4795], ["N", 0.3333, 0.5, 0.4795], ["N", 0.5, 0.8333, 0.4795], ["N", 0.5, 0.3333, 0.4795], ["N", 0.6667, 0.6667, 0.4795], ["N", 0.8333, 1.0, 0.4795], ["N", 0.6667, 0.1667, 0.4795], ["N", 0.8333, 0.5, 0.4795], ["N", 0.0, 0.8333, 0.4795], ["N", 1.0, 0.3333, 0.4795], ["Ga", 0.1667, 0.6667, 0.4373], ["Ga", 0.3333, 1.0, 0.4373], ["Ga", 0.1667, 0.1667, 0.4373], ["Ga", 0.3333, 0.5, 0.4373], ["Ga", 0.5, 0.8333, 0.4373], ["Ga", 0.5, 0.3333, 0.4373], ["Ga", 0.6667, 0.6667, 0.4373], ["Ga", 0.8333, 1.0, 0.4373], ["Ga", 0.6667, 0.1667, 0.4373], ["Ga", 0.8333, 0.5, 0.4373], ["Ga", 0.0, 0.8333, 0.4373], ["Ga", 1.0, 0.3333, 0.4373], ["N", 0.0, 0.5, 0.4235], ["N", 0.1667, 0.8333, 0.4235], ["N", 0.0, 0.0, 0.4235], ["N", 0.1667, 0.3333, 0.4235], ["N", 0.3333, 0.6667, 0.4235], ["N", 0.3333, 0.1667, 0.4235], ["N", 0.5, 0.5, 0.4235], ["N", 0.6667, 0.8333, 0.4235], ["N", 0.5, 0.0, 0.4235], ["N", 0.6667, 0.3333, 0.4235], ["N", 0.8333, 0.6667, 0.4235], ["N", 0.8333, 0.1667, 0.4235], ["Ga", 0.0, 0.5, 0.3813], ["Ga", 0.1667, 0.8333, 0.3813], ["Ga", 0.0, 0.0, 0.3813], ["Ga", 0.1667, 0.3333, 0.3813], ["Ga", 0.3333, 0.6667, 0.3813], ["Ga", 0.3333, 0.1667, 0.3813], ["Ga", 0.5, 0.5, 0.3813], ["Ga", 0.6667, 0.8333, 0.3813], ["Ga", 0.5, 0.0, 0.3813], ["Ga", 0.6667, 0.3333, 0.3813], ["Ga", 0.8333, 0.6667, 0.3813], ["Ga", 0.8333, 0.1667, 0.3813], ["N", 0.1667, 0.6667, 0.3674], ["N", 0.3333, 1.0, 0.3674], ["N", 0.1667, 0.1667, 0.3674], ["N", 0.3333, 0.5, 0.3674], ["N", 0.5, 0.8333, 0.3674], ["N", 0.5, 0.3333, 0.3674], ["N", 0.6667, 0.6667, 0.3674], ["N", 0.8333, 1.0, 0.3674], ["N", 0.6667, 0.1667, 0.3674], ["N", 0.8333, 0.5, 0.3674], ["N", 0.0, 0.8333, 0.3674], ["N", 1.0, 0.3333, 0.3674], ["H", 0.3333, 1.0, 0.3454], ["H", 0.1667, 0.1667, 0.3454], ["H", 0.3333, 0.5, 0.3454], ["H", 0.5, 0.8333, 0.3454], ["H", 0.6667, 0.6667, 0.3454], ["H", 0.6667, 0.1667, 0.3454], ["H", 0.8333, 0.5, 0.3454], ["H", 0.0, 0.8333, 0.3454], ["H", 1.0, 0.3333, 0.3454], ["Ga", 0.006, 0.5042, 0.9977], ["Ga", 0.1686, 0.839, 0.0011], ["Ga", 0.0001, 0.9996, 0.0031], ["Ga", 0.1633, 0.3331, 0.9981], ["Ga", 0.3341, 0.6669, 0.0025], ["Ga", 0.3363, 0.1675, 0.003], ["Ga", 0.4949, 0.495, 0.9992], ["Ga", 0.6602, 0.8264, 0.0029], ["Ga", 0.5011, 0.0069, 0.9988], ["Ga", 0.674, 0.3426, 0.9964], ["Ga", 0.8385, 0.6694, 0.0014], ["Ga", 0.8321, 0.1679, 0.9972], ["N", 0.1681, 0.6705, 0.0135], ["N", 0.3347, 0.0013, 0.0153], ["N", 0.1678, 0.1707, 0.0142], ["N", 0.3295, 0.4964, 0.0141], ["N", 0.4992, 0.8375, 0.014], ["N", 0.5051, 0.3349, 0.0135], ["N", 0.6653, 0.6615, 0.0139], ["N", 0.829, 0.9986, 0.0137], ["N", 0.6702, 0.1735, 0.0122], ["N", 0.84, 0.5026, 0.0137], ["N", 0.0025, 0.8358, 0.0159], ["N", 0.9993, 0.3342, 0.0125], ["Ga", 0.1656, 0.6666, 0.0559], ["Ga", 0.3337, 0.9997, 0.0566], ["Ga", 0.1671, 0.1683, 0.0563], ["Ga", 0.3324, 0.4983, 0.056], ["Ga", 0.4996, 0.8349, 0.0563], ["Ga", 0.5022, 0.3343, 0.0557], ["Ga", 0.6665, 0.6651, 0.0561], ["Ga", 0.8326, 0.0008, 0.0561], ["Ga", 0.6676, 0.1685, 0.0547], ["Ga", 0.8341, 0.4993, 0.0555], ["Ga", 0.0004, 0.8333, 0.0571], ["Ga", 0.9998, 0.3335, 0.055], ["N", 0.0, 0.5, 0.0699], ["N", 0.1667, 0.8333, 0.0699], ["N", 0.0, 0.0, 0.0699], ["N", 0.1667, 0.3333, 0.0699], ["N", 0.3333, 0.6667, 0.0699], ["N", 0.3333, 0.1667, 0.0699], ["N", 0.5, 0.5, 0.0699], ["N", 0.6667, 0.8333, 0.0699], ["N", 0.5, 0.0, 0.0699], ["N", 0.6667, 0.3333, 0.0699], ["N", 0.8333, 0.6667, 0.0699], ["N", 0.8333, 0.1667, 0.0699], ["Ga", 0.0, 0.5, 0.1121], ["Ga", 0.1667, 0.8333, 0.1121], ["Ga", 0.0, 0.0, 0.1121], ["Ga", 0.1667, 0.3333, 0.1121], ["Ga", 0.3333, 0.6667, 0.1121], ["Ga", 0.3333, 0.1667, 0.1121], ["Ga", 0.5, 0.5, 0.1121], ["Ga", 0.6667, 0.8333, 0.1121], ["Ga", 0.5, 0.0, 0.1121], ["Ga", 0.6667, 0.3333, 0.1121], ["Ga", 0.8333, 0.6667, 0.1121], ["Ga", 0.8333, 0.1667, 0.1121], ["N", 0.1667, 0.6667, 0.1259], ["N", 0.3333, 1.0, 0.1259], ["N", 0.1667, 0.1667, 0.1259], ["N", 0.3333, 0.5, 0.1259], ["N", 0.5, 0.8333, 0.1259], ["N", 0.5, 0.3333, 0.1259], ["N", 0.6667, 0.6667, 0.1259], ["N", 0.8333, 1.0, 0.1259], ["N", 0.6667, 0.1667, 0.1259], ["N", 0.8333, 0.5, 0.1259], ["N", 0.0, 0.8333, 0.1259], ["N", 1.0, 0.3333, 0.1259], ["Ga", 0.1667, 0.6667, 0.1681], ["Ga", 0.3333, 1.0, 0.1681], ["Ga", 0.1667, 0.1667, 0.1681], ["Ga", 0.3333, 0.5, 0.1681], ["Ga", 0.5, 0.8333, 0.1681], ["Ga", 0.5, 0.3333, 0.1681], ["Ga", 0.6667, 0.6667, 0.1681], ["Ga", 0.8333, 1.0, 0.1681], ["Ga", 0.6667, 0.1667, 0.1681], ["Ga", 0.8333, 0.5, 0.1681], ["Ga", 0.0, 0.8333, 0.1681], ["Ga", 1.0, 0.3333, 0.1681], ["N", 0.0, 0.5, 0.1819], ["N", 0.1667, 0.8333, 0.1819], ["N", 0.0, 0.0, 0.1819], ["N", 0.1667, 0.3333, 0.1819], ["N", 0.3333, 0.6667, 0.1819], ["N", 0.3333, 0.1667, 0.1819], ["N", 0.5, 0.5, 0.1819], ["N", 0.6667, 0.8333, 0.1819], ["N", 0.5, 0.0, 0.1819], ["N", 0.6667, 0.3333, 0.1819], ["N", 0.8333, 0.6667, 0.1819], ["N", 0.8333, 0.1667, 0.1819], ["Ga", 0.0, 0.5, 0.2242], ["Ga", 0.1667, 0.8333, 0.2242], ["Ga", 0.0, 0.0, 0.2242], ["Ga", 0.1667, 0.3333, 0.2242], ["Ga", 0.3333, 0.6667, 0.2242], ["Ga", 0.3333, 0.1667, 0.2242], ["Ga", 0.5, 0.5, 0.2242], ["Ga", 0.6667, 0.8333, 0.2242], ["Ga", 0.5, 0.0, 0.2242], ["Ga", 0.6667, 0.3333, 0.2242], ["Ga", 0.8333, 0.6667, 0.2242], ["Ga", 0.8333, 0.1667, 0.2242], ["N", 0.1667, 0.6667, 0.238], ["N", 0.3333, 1.0, 0.238], ["N", 0.1667, 0.1667, 0.238], ["N", 0.3333, 0.5, 0.238], ["N", 0.5, 0.8333, 0.238], ["N", 0.5, 0.3333, 0.238], ["N", 0.6667, 0.6667, 0.238], ["N", 0.8333, 1.0, 0.238], ["N", 0.6667, 0.1667, 0.238], ["N", 0.8333, 0.5, 0.238], ["N", 0.0, 0.8333, 0.238], ["N", 1.0, 0.3333, 0.238], ["H", 0.3333, 1.0, 0.26], ["H", 0.1667, 0.1667, 0.26], ["H", 0.3333, 0.5, 0.26], ["H", 0.5, 0.8333, 0.26], ["H", 0.6667, 0.6667, 0.26], ["H", 0.6667, 0.1667, 0.26], ["H", 0.8333, 0.5, 0.26], ["H", 0.0, 0.8333, 0.26], ["H", 1.0, 0.3333, 0.26], ["N", 0.8065, 0.6494, 0.6453], ["Ti", 0.1847, 0.5778, 0.6773], ["O", 0.3203, 0.1631, 0.9629], ["N", 0.8206, 0.8384, 0.7461], ["O", 0.1635, 0.4538, 0.9094], ["O", 0.5342, 0.263, 0.7521], ["Ti", 0.6761, 0.0069, 0.6696], ["N", 0.6328, 0.592, 0.9157], ["N", 0.6981, 0.4664, 0.7055], ["N", 0.8313, 0.9248, 0.9113], ["Ti", 0.404, 0.8314, 0.8892], ["N", 0.1582, 0.0265, 0.9184], ["Ti", 0.9976, 0.6351, 0.8793], ["O", 0.4012, 0.683, 0.7519], ["N", 0.6565, 0.6, 0.853], ["Ti", 0.2341, 0.5287, 0.8704], ["Ti", 0.4872, 0.6815, 0.6667], ["O", 0.1451, 0.2784, 0.643], ["Ti", 0.0313, 0.8608, 0.9392], ["Ti", 0.0913, 0.7669, 0.7207], ["Ti", 0.5243, 0.6547, 0.8417], ["O", 0.4308, 0.3864, 0.6896], ["O", 0.9258, 0.2331, 0.8041], ["N", 0.3267, 0.6548, 0.6468], ["O", 0.1741, 0.7607, 0.7549], ["O", 0.9795, 0.9854, 0.6443], ["N", 0.6669, 0.8387, 0.6464], ["N", 0.5961, 0.5589, 0.7495], ["O", 0.0224, 0.1245, 0.7551], ["Ti", 0.8016, 0.6053, 0.8334], ["O", 0.1311, 0.3014, 0.9568], ["O", 0.7856, 0.2951, 0.7367], ["O", 0.367, 0.1412, 0.6444], ["N", 0.9027, 0.4471, 0.904], ["O", 0.4304, 0.3869, 0.7997], ["O", 0.1325, 0.1328, 0.8204], ["Ti", 0.2366, 0.6284, 0.9329], ["Ti", 0.0261, 0.9227, 0.8254], ["Ti", 0.8613, 0.3371, 0.8711], ["O", 0.3524, 0.5812, 0.6969], ["O", 0.3424, 0.6466, 0.9631], ["O", 0.2147, 0.4287, 0.7949], ["Ti", 0.5933, 0.1613, 0.729], ["O", 0.1743, 0.8707, 0.9614], ["Ti", 0.0594, 0.416, 0.8103], ["N", 0.8381, 0.1485, 0.9559], ["O", 0.3995, 0.2338, 0.8501], ["O", 0.3262, 0.3758, 0.7391], ["Ti", 0.4934, 0.1844, 0.8756], ["Ti", 0.9773, 0.6716, 0.6611], ["O", 0.0238, 0.5332, 0.6458], ["Ti", 0.7508, 0.7725, 0.7821], ["Ti", 0.8789, 0.5426, 0.9397], ["Ti", 0.9958, 0.1228, 0.7934], ["O", 0.5008, 0.9768, 0.7394], ["O", 0.3874, 0.9951, 0.885], ["Ti", 0.0243, 0.6925, 0.7785], ["Hf", 0.3574, 0.0304, 0.9322], ["O", 0.5056, 0.5354, 0.6435], ["N", 0.0276, 0.513, 0.9555], ["Ti", 0.8532, 0.4649, 0.7208], ["Ti", 0.0115, 0.1463, 0.6645], ["O", 0.8908, 0.6964, 0.9631], ["Ti", 0.7486, 0.6597, 0.7254], ["Ti", 0.7526, 0.9984, 0.8864], ["Ti", 0.8179, 0.9742, 0.9491], ["Ti", 0.5252, 0.6462, 0.9383], ["Ti", 0.1664, 0.1504, 0.9453], ["N", 0.3586, 0.4804, 0.851], ["O", 0.8272, 0.6634, 0.7951], ["O", 0.486, 0.0332, 0.9609], ["O", 0.1175, 0.1701, 0.6985], ["N", 0.6609, 0.6739, 0.6891], ["O", 0.8655, 0.4971, 0.8511], ["O", 0.1124, 0.3987, 0.6897], ["N", 0.4702, 0.4815, 0.9585], ["O", 0.4731, 0.1825, 0.7022], ["O", 0.5391, 0.8476, 0.6928], ["Hf", 0.7806, 0.7395, 0.887], ["O", 0.8444, 0.1438, 0.6474], ["O", 0.1083, 0.9408, 0.7297], ["O", 0.0162, 0.5469, 0.7971], ["O", 0.653, 0.8095, 0.9621], ["O", 0.4012, 0.6617, 0.9097], ["O", 0.9454, 0.7751, 0.6919], ["O", 0.5591, 0.6856, 0.8015], ["O", 0.7016, 0.8524, 0.8616], ["O", 0.4085, 0.7321, 0.8567], ["O", 0.8898, 0.2003, 0.8919], ["O", 0.6405, 0.3412, 0.6474], ["Ti", 0.9872, 0.0023, 0.7256], ["O", 0.8543, 0.9855, 0.6914], ["Ti", 0.563, 0.4117, 0.9343], ["Ti", 0.5107, 0.3765, 0.7285], ["N", 0.8829, 0.9338, 0.8052], ["O", 0.5416, 0.0237, 0.645], ["O", 0.5855, 0.9469, 0.9015], ["O", 0.6646, 0.1346, 0.6918], ["N", 0.7061, 0.4071, 0.9565], ["Ti", 0.6305, 0.5119, 0.6685], ["Hf", 0.4105, 0.5271, 0.7719], ["Hf", 0.9776, 0.3249, 0.9307], ["O", 0.0099, 0.5802, 0.6961], ["O", 0.2516, 0.7588, 0.7019], ["O", 0.1211, 0.811, 0.6438], ["N", 0.9415, 0.7071, 0.9098], ["N", 0.9404, 0.7654, 0.8542], ["N", 0.9147, 0.6325, 0.7428], ["Ti", 0.4127, 0.8012, 0.724], ["O", 0.3038, 0.8156, 0.9245], ["N", 0.4799, 0.2389, 0.9123], ["Ti", 0.2647, 0.3702, 0.7018], ["O", 0.6732, 0.2219, 0.8654], ["Ti", 0.811, 0.8209, 0.6671], ["Ti", 0.5144, 0.1679, 0.6644], ["Ti", 0.3209, 0.3146, 0.8289], ["N", 0.0661, 0.4221, 0.8512], ["N", 0.9965, 0.996, 0.962], ["O", 0.1805, 0.678, 0.8812], ["O", 0.101, 0.8588, 0.8015]]}, "definitions": "The barrier for holes is the channel's valence edge less the insulator's, and that for electrons is the insulator's conduction edge less the channel's. By our own rule, the glass's valence edge passes over one filled level for every 20 anions, which in oxides usually puts it 0.2 to 0.7 eV under the highest, and with nitrogen can put it further. Its conduction edge passes over up to as many empty levels that are spread over fewer than ten atoms.", "run_times": ["r²SCAN and HSE06 on the channel's crystal (4 atoms): 11 s on 16 vCPUs (Intel Xeon).", "melt, quench and vibrations of the glass with PET-MAD, 6 runs (107 atoms): 2,542 to 2,657 s each on 4 vCPUs (AMD EPYC).", "r²SCAN relaxation of the glass in the DFT code, 5 runs (107 atoms): 123 to 407 s each on 16 vCPUs (AMD EPYC).", "levels of the glass in the DFT code, once with HSE06 and twice with dielectric-dependent PBE0, 5 runs (107 atoms): 309 to 614 s each on 16 vCPUs (AMD EPYC).", "r²SCAN relaxation of the glass in the DFT code, with no result: 246 s on 16 vCPUs (AMD EPYC).", "melt and quench of the insulator on the channel with PET-MAD, 10 runs (288 atoms): 973 to 1,714 s each on 16 vCPUs (AMD EPYC, Intel Xeon).", "r²SCAN relaxation of the stack in the DFT code, 10 runs (378 atoms): 378 to 1,213 s each on 16 vCPUs (AMD EPYC, Intel Xeon)."]}